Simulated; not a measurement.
{"formula": "GaCrF4", "space_group": "C2/c", "property": "band gap and magnetic moments under pressure", "method": {"name": "r²SCAN+U (U = 1 eV on Cr), from cells of slightly less and more volume with the shape and atoms relaxed, at 0 K", "program": "dft", "known_error": "In our tests of r²SCAN on nine mostly stiff crystals without moments, the gap's dE/d ln V was on average 1.0 eV from the measured one and its dE/dP 7 meV per GPa, though a soft crystal's error per GPa can be many times that, and those tests say nothing of a magnet's slopes."}, "notes": ["The remaining notes are on the crystal's structure and ground state.", "In our tests on five chlorides and bromides, the gap in r²SCAN with a U was up to 1.5 eV too narrow. We have tested no fluoride, whose gap may be several eV too narrow.", "r²SCAN+U can choose the wrong magnetic order, or give one to a crystal that really has none."], "structure": {"cell": {"a": 12.758, "b": 4.884, "c": 5.392, "beta": 106.61}, "sites": [["Ga", "4e", 0, 0.2454, 0.25], ["Cr", "4c", 0.25, 0.25, 0], ["F", "8f", 0.107, 0.1007, 0.9345], ["F", "8f", 0.2056, 0.446, 0.6756]], "relaxed_in": "r²SCAN+U (U = 1 eV on Cr)", "starting_structure": "a calculated one from the Alexandria database"}, "values": {"gap_slope_with_pressure_meV_per_GPa": -120, "gap_slope_with_log_volume_eV": 4.74, "least_direct_gap_slope_with_log_volume_eV": 4.74, "log_moment_slope_with_log_volume": 0.02, "hydrostatic_bulk_modulus_GPa": 39.3}, "ground_state": {"method": "r²SCAN+U", "program": "dft", "energy_above_hull_meV_per_atom": 95, "band_gap_eV": 1.78, "magnetic_order": "antiferromagnetic"}, "notes_on_the_results": {"notes": ["With 2% less and more volume (steps of 0.02 in ln V), and the shape and atoms relaxed, in the same magnetic order, the pressure changes by +0.84 and −0.73 GPa, which is a bulk modulus of 39.3 GPa. Each 1% of volume changes a by 0.37%, b by 0.36% and c by 0.27%, and the angles too.", "The r²SCAN+U gap changes by −95 meV when squeezed and by +94 meV when stretched, so dE/d ln V is 4.74 eV and dE/dP is −120.4 meV per GPa.", "The gap stays direct, so the least direct gap has nearly the same slope.", "The integral of the spin density's size, which is 0.51 μB per atom, changes by −0.04% when squeezed and by +0.04% when stretched, so d ln m/d ln V is 0.02."]}, "run_times": {"this_property": ["r²SCAN+U relaxation in a fixed cell, 9 runs (12 atoms, 240 k-points, spin-polarised): from 17 s (1 step) to 53 s (5 steps) on 16 vCPUs (AMD EPYC), summing to 5.2 min.", "r²SCAN+U single point with band energies, 3 runs (12 atoms, 240 k-points, bands at 106 k-points, spin-polarised): 17 to 22 s each on 16 vCPUs (AMD EPYC), summing to 61 s.", "Together these used 1.7 vCPU-hours."]}}